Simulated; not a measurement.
{"formula": "NaCaVF6", "space_group": "P4_2nm", "property": "magnetocrystalline anisotropy and orbital moments", "method": {"name": "r²SCAN with spin–orbit coupling, in the projected form, by second variation, without the spins' canting", "program": "dft", "known_error": "Our tests hardly cover such a crystal, and so don't give its error. r²SCAN has no unique form for spins that can tilt. On 60 random magnets with small cells, in the DFT code but with older PAW data and coarser k-meshes, the spin–orbit part in its multicollinear form, which we trust less, differed from the projected form's by a median of 21%, and had the other sign for 6."}, "notes": ["These values belong to the calculated collinear order, which may well not be the real one, and another order would have others.", "The anisotropy is for 0 K, and includes the dipolar energy. We haven't tested the orbital moments against measurements.", "The remaining notes are on the crystal's structure and ground state.", "In our tests on five chlorides and bromides, the gap in r²SCAN with a U was up to 1.5 eV too narrow. We have tested no fluoride, whose gap may be several eV too narrow.", "r²SCAN+U can choose the wrong magnetic order, or give one to a crystal that really has none."], "caution": "Some of these results are doubtful; see the notes after them.", "structure": {"cell": {"a": 4.98, "c": 10.007}, "sites": [["Na", "2a", 0, 0, 0], ["Ca", "2a", 0, 0, 0.3326], ["V", "2a", 0, 0, 0.6666], ["F", "4c", 0.1838, 0.1838, 0.5194], ["F", "4c", 0.1857, 0.1857, 0.8124], ["F", "4c", 0.2253, 0.2253, 0.1691]], "relaxed_in": "r²SCAN+U (U = 1 eV on V)", "starting_structure": "a calculated one from the Alexandria database"}, "values": {"anisotropy_constant_MJ_per_m3": 0.11, "anisotropy_energy_meV_per_magnetic_atom": 0.085, "easy_axis": "c", "direction_is_clear_of_the_known_error": null, "spin_magnetisation_T": 0.19, "orbital_moments_μB": {"spins along c": {"V": -0.038}, "spins along a": {"V": -0.031}}}, "ground_state": {"method": "r²SCAN+U", "program": "dft", "energy_above_hull_meV_per_atom": 21, "magnetic_order": "ferromagnetic", "kind_of_order_is_decided_in_this_method": false}, "notes_on_the_results": {"notes": ["These values may be far off, even in sign, since it is an insulator whose V has 2 of one spin's d orbitals, and none of the other's, over 80% full.", "Spin–orbit coupling is added to the collinear state by second variation. In r²SCAN the spin moments within atomic spheres are V 1.53 μB. This calculation leaves out the U, so its moments and gap differ from the ground state's. Without spin–orbit coupling, and on a rough k-mesh, the gap is about 1.2 eV.", "The easy axis comes out as c. Spins at right angles to it, along a, cost 0.085 meV per magnetic atom more, so K = 0.110 MJ/m³. In our tests on insulators semilocal functionals have missed by as much as this K, so which direction is easiest is in some doubt.", "In meV per magnetic atom, the energy along a less that along c is made of +0.085 from spin–orbit coupling in second variation and +0.001 from the dipolar fields between the atoms (without a sample's shape). Half the change in each element's spin–orbit energy is Na +0.000, Ca +0.000, V +0.078, F +0.007. That splits what two elements cause together equally between them, and would add up to the first part if second order were exact.", "Orbital moments are means over a site's atoms, projected on orthogonalised (Löwdin) atomic orbitals, in second variation, and positive where parallel to the atom's spin.", "The anisotropy field 2|K|/M would be 1.47 T and the hardness 1.98, but no field, magnetic hardness or energy product is given as a value where μ₀M is under 0.2 T.", "The dipolar part is summed over the spin density of the run without spin–orbit coupling. It leaves out each atom's field on itself, taking an atom to be all the points that lie nearest to it. With touching spheres as the atoms, it would be +0.002 meV per magnetic atom, in place of +0.001.", "In its projected form, r²SCAN sees the spin density only along the direction that is being tested, so a tilt of the spins away from that direction has no exchange field. Symmetry lets the spins cant when they lie along some of these directions. The projected form leaves out the energy of that canting, which can exceed the whole anisotropy, and reverse its sign. Second variation in the multicollinear form, which includes canting but can also give an ion a false anisotropy, above all one of spin ½, would make the whole energy along a less that along c −0.021 meV per magnetic atom, in place of +0.085, and a the easiest direction.", "The finest k-mesh has 600 points, with a smearing of 0.05 eV. The directions are compared by their free energies at that smearing. The PAW data and the cutoff, of 627 eV, are the defaults of the DFT code.", "The remaining notes are on the crystal's structure and ground state.", "The magnetic order is undecided, since the lowest states are too close to rank with confidence."]}, "run_times": {"this_property": ["r²SCAN single point (18 atoms, 75 k-points, spin-polarised): 48 s on 4 vCPUs (Intel Xeon).", "NumPy and SciPy, dipolar sum over the spin density: 29 s on 4 vCPUs (Intel Xeon).", "r²SCAN single point with force-theorem magnetic anisotropy, continued from the converged state, 2 runs (18 atoms, 75 k-points, 600-point k-mesh for the non-self-consistent bands, spin-polarised): 6.8 to 10 min each on 4 vCPUs (Intel Xeon).", "Together these used 72 vCPU-minutes."]}}